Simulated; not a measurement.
{"formula": "BaMg3Rh2", "space_group": "P6/mmm", "property": "Bader charges", "method": {"name": "r²SCAN, with Bader's analysis of the density", "program": "our DFT code", "known_error": "In our tests on over 100 crystals, our DFT code's and VASP's mean charges of an element differed by 0.01 e in the median, and by about 0.3 e at most, in perchlorates, where our DFT code's match a calculation with all the electrons."}, "notes": ["A Bader charge is not an oxidation state: in a salt it's usually smaller, and in an alloy it also counts how the atoms share the space.", "Our own script averages the atoms' charges, and gives any maximum of the density on a bond between two like atoms of a non-metal or metalloid to those atoms.", "Electrons between the atoms, as in an electride, count as an atom's unless the density has a maximum there."], "values": {"mean_charges_e": {"Ba": 1.13, "Mg": 1.37, "Rh": -2.62}, "mean_basin_volumes_Å3": {"Ba": 28.9, "Mg": 8.3, "Rh": 39.3}}, "structure": {"cell": {"a": 6.272, "c": 3.885}, "sites": [["Ba", "1a", 0, 0, 0], ["Mg", "3g", 0.5, 0, 0.5], ["Rh", "2c", "1/3", "2/3", 0]], "relaxed_in": "r²SCAN", "starting_structure": "a calculated one from the Alexandria database"}, "ground_state": {"method": "r²SCAN", "program": "our DFT code", "energy_above_hull_meV_per_atom": 115, "magnetic_order": "none"}, "run_times": {"this_property": ["Our DFT code, r²SCAN single point with Bader charges (6 atoms, 832 k-points): 15 s on 4 vCPUs (Intel Xeon)."]}}